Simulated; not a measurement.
{"formula": "Sm2ReO5", "space_group": "P4/n", "property": "electric field gradients and quadrupole couplings", "method": {"name": "r²SCAN", "program": "our DFT code", "known_error": "In our tests on 74 crystals, 83 quadrupole couplings of various elements lay typically 10% from the measured ones, and within 25% four times in five, though small ones can be far off."}, "notes": ["The gradients are for atoms at rest. Vzz is the tensor's principal value of largest size. A coupling is the size of eQVzz/h, for the isotope's tabulated quadrupole moment Q (Stone, IAEA, INDC(NDS)-0833, 2021). A site's number counts its element's sites in the structure's order. The gradients are calculated with harder PAW data than usual, which can change the gradients at elements other than Re by about a tenth.", "Spin–orbit coupling is left out, which can move the gradients at and beside Re. In our tests it moved some heavy elements' by next to nothing, and Bi's in Bi₂Se₃ by over half.", "Any hyperfine field from the 4f moments of Sm is left out.", "The remaining notes are on the crystal's structure and ground state.", "Sm is calculated as trivalent, with its 4f electrons held in the core, so their moment and levels are left out. Its PAW file is pslibrary's, regenerated with an added f projector that was set by agreement with VASP.", "Sm's empty 4f level may really lie below the conduction band, and narrow the gap.", "The gap in r²SCAN is typically 20 to 30% too narrow, by our tests.", "With spin–orbit coupling a gap in r²SCAN is usually too narrow, so it needn't be nearer the real one than the gap without.", "The ground state's values with spin–orbit coupling are our DFT code's without it, plus the changes that VASP finds in r²SCAN, since our DFT code can't add it with our PAW files that hold 4f electrons in the core."], "caution": "The crystal's structure or ground state is in some doubt; see the notes after the results.", "structure": {"origin_choice": 2, "cell": {"a": 8.633, "c": 5.76}, "sites": [["Sm", "8g", 0.0996, 0.6078, 0.2495], ["Re", "2c", 0.25, 0.25, 0.1537], ["Re", "2c", 0.25, 0.25, 0.5411], ["O", "2a", 0.25, 0.75, 0], ["O", "2b", 0.25, 0.75, 0.5], ["O", "8g", 0.0504, 0.3411, 0.1005], ["O", "8g", 0.0507, 0.1605, 0.6029]], "relaxed_in": "r²SCAN", "starting_structure": "a calculated one from the Materials Project"}, "values": {"sites": {"Sm": {"Vzz_1e21_V_per_m2": null}, "Re1": {"Vzz_1e21_V_per_m2": 60.8, "asymmetry": 0.0, "Vzz_axis": "along c", "isotope": "187Re", "quadrupole_coupling_size_MHz": 2853, "highest_NQR_line_MHz": 856}, "Re2": {"Vzz_1e21_V_per_m2": 57.3, "asymmetry": 0.0, "Vzz_axis": "along c", "isotope": "187Re", "quadrupole_coupling_size_MHz": 2687, "highest_NQR_line_MHz": 806}, "O1": {"Vzz_1e21_V_per_m2": 0.0}, "O2": {"Vzz_1e21_V_per_m2": 0.54, "asymmetry": 0.0, "isotope": "17O", "quadrupole_coupling_size_MHz": 0.336, "highest_NQR_line_MHz": 0.101}, "O3": {"Vzz_1e21_V_per_m2": -2.98, "asymmetry": 0.63, "isotope": "17O", "quadrupole_coupling_size_MHz": 1.84, "highest_NQR_line_MHz": 0.518}, "O4": {"Vzz_1e21_V_per_m2": -2.2, "asymmetry": 0.8, "isotope": "17O", "quadrupole_coupling_size_MHz": 1.36, "highest_NQR_line_MHz": 0.373}}}, "ground_state": {"method": "r²SCAN", "program": "our DFT code", "energy_above_hull_meV_per_atom": 0, "magnetic_order_without_4f_moments": "none"}, "notes_on_the_results": {"notes": ["In 10²¹ V/m², Vzz comes out as +16.6 (asymmetry 0.72) at Sm. That isn't given as a value, since the 4f electrons are frozen as a round shell, which leaves out their own gradient.", "By Löwdin's projections, Re1's d orbitals hold 5.05 electrons, and dxy + dx²−y² − (dxz + dyz)/2 − dz² is −0.75, with z along the axis of Vzz; Re2's d orbitals hold 5.03 electrons, and dxy + dx²−y² − (dxz + dyz)/2 − dz² is −0.77, with z along the axis of Vzz. These counts move charge from anions to cations, so they compare only between sites with like neighbours, and to about 0.03 electron. A positive imbalance makes Vzz more positive, but uneven p orbitals, which aren't counted, often outweigh it.", "At O1, Vzz is under 0.005 in size, and is counted as zero.", "The remaining notes are on the crystal's structure and ground state.", "The ground state's band edges weren't searched for again with spin–orbit coupling, so its gap with that may be too wide."]}, "run_times": {"this_property": ["Our DFT code, r²SCAN single point with electric field gradients (32 atoms, 90 k-points, 800 eV cutoff): 28 s on 16 vCPUs (AMD EPYC).", "Our DFT code, r²SCAN single point (32 atoms, 90 k-points): 16 s on 16 vCPUs (AMD EPYC).", "Together these used 12 vCPU-minutes."]}}